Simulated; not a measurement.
{"formula": "Ta2AlC", "space_group": "P6_3/mmc", "property": "relaxed structure and ground state", "method": {"name": "vdW-DF-cx", "program": "VASP 6.6.1", "in_general": "The crystal is relaxed with density functional theory in VASP, a plane-wave PAW code, using vdW-DF-cx, a nonlocal van der Waals functional, with spin. DFT starts from a learned potential's guess (PET-MAD or PET-OMat) where that lies near the starting structure, and from the starting structure too where the guess goes far. A few collinear magnetic orders are tried wherever a moment survives, and the relaxation keeps the starting symmetry unless such an order lowers it. All this is at 0 K, for perfectly ordered crystals, without zero-point energy, spin–orbit coupling or a Hubbard U. VASP gives the energies, forces and stresses, and our own optimiser moves the atoms and the cell, with the stress corrected for the finite cutoff."}, "structure": {"cell": {"a": 3.073, "c": 13.885}, "sites": [["Ta", "4f", "1/3", "2/3", 0.5902], ["Al", "2c", "1/3", "2/3", 0.25], ["C", "2a", 0, 0, 0]], "relaxed_in": "vdW-DF-cx", "starting_structure": "a calculated one from the Materials Project", "before_relaxation": {"space_group": "P6_3/mmc", "cell": {"a": 3.08, "c": 13.933}, "sites": [["Ta", "4f", "1/3", "2/3", 0.5899], ["Al", "2c", "1/3", "2/3", 0.25], ["C", "2a", 0, 0, 0]]}}, "values": {"volume_Å3_per_atom": 14.19, "density_g_per_cm3": 11.73, "formation_energy_eV_per_atom": -0.58, "band_gap_eV": 0.0, "magnetic_order": "none"}, "notes_on_the_results": {"notes": ["Relaxed Ta₂AlC: space group P6_3/mmc, 8 atoms in the primitive cell, 14.19 Å³ per atom, 11.73 g/cm³", "Neighbours: Ta has 3 C at 2.17 Å, 3 Al at 2.84 Å and 9 Ta at 3.07 Å. Al has 6 Ta at 2.84 Å and 6 Al at 3.07 Å [anticuboctahedron]. C has 6 Ta at 2.17 Å [CTa₆ octahedron].", "Formation energy: −0.580 eV per atom, from bcc Ta (space group Im-3m), fcc Al (space group Fm-3m) and graphite (space group P6_3/mmc).", "Magnetism: no moments. No lower state came from starting with parallel spins.", "Band gap (vdW-DF-cx): none, so it is a metal. The density of states at the Fermi level, averaged over about 0.1 eV, is 0.35 per eV per atom."]}, "run_times": {"this_calculation": ["VASP, vdW-DF-cx single point, 4 runs (8 atoms): from 27 s (300 k-points, light settings) to 48 s (300 k-points, spin-polarised, light settings) on 16 vCPUs (AMD EPYC), summing to 2.5 min.", "The learned potential PET-OMat, finite-difference Hessian to precondition DFT's relaxation, 2 runs (8 atoms): 7 to 10 s each on 4 vCPUs.", "VASP, vdW-DF-cx relaxation, 2 runs (8 atoms, 4 steps): 2.3 min (507 k-points) and 2.5 min (300 k-points) on 16 vCPUs.", "VASP, vdW-DF-cx single point with band energies (8 atoms, 507 k-points, bands at 114 k-points): 87 s on 16 vCPUs (Intel Xeon).", "Together these used 2.3 vCPU-hours."]}}